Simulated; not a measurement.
{"step": "C2H5* → C2H4* + H*", "face": "Al₃Ti(110)", "about": "Part of a network of reactions for the thermal atomic layer deposition of Al3Ti on itself. The slab was cut from the crystal at rev-vdW-DF2's lattice (a = 3.833, c = 8.610 Å), and is 8.1 Å thick, with its lowest 57% of atoms held and Al outermost. In rev-vdW-DF2 it had the lowest surface energy of 23 endings of 9 low-index faces that aren't polar, each in its smallest cell, at chemical potentials midway between those of the film's equilibria with its two neighbouring solids. In rev-vdW-DF2's tests of this slab with Cl, CO and an adatom, a finer k-mesh than the energies' moved an energy of adsorption by up to 0.03 eV (1.9%), a wider cell (where the site was the same) by 0.007 eV (0.5%), and more held layers by 0.07 eV (4.5%), where the percentages are of those energies' mean size.", "method": "Plane-wave PAW DFT in our DFT code. rev-vdW-DF2 made the structures and vibrations, from starts that learned potentials proposed, and r²SCAN+rVV10, optB88-vdW and RPBE are single points on those structures. optB88-vdW is close kin to rev-vdW-DF2, so their agreement shows little, and RPBE has no dispersion, so it binds large fragments too weakly. A star marks what is adsorbed. Each fragment is alone in its cell on a clean face, where a film that grows is crowded and rough. Energies are electronic, with no zero-point energy unless they say so. The slab is Al66Ti18, with its lowest 48 atoms held, in a cell of 1.40 nm² by 25 Å, with a dipole correction. Its k-mesh is 2×2 shifted for structures and 3×3 shifted for energies, which are extrapolated from a Gaussian smearing of 0.2 eV. Each energy had a search for lower electronic states. rev-vdW-DF2's also tested for a magnet, and the other methods have spin only where it found one. Wavenumbers are with the slab held still, so by the reduced mass the stretch of a bond to one of its atoms is too low, by up to about half where that atom is much the lighter. Reactants and products are each at their lowest found, and apart, from runs that aren't among those timed here. Atoms count as bonded within 1.22 times the sum of their covalent radii plus 0.1 Å, and hollows of different stacking aren't told apart.", "search": "The learned potential PET-MAD began 18 scans and 40 guesses with the bonds half made, and refined the lowest, which it also tried at 24 other places. Another learned potential climbed from 32 copies of the lowest tops. DFT tried 4 of the lowest paths, and a lower one may exist. Moves between sites and conformers are taken to be faster than the step. One calculator jumped between all these structures, which is the likely cause of any warning on its trajectory's energy.", "known_errors": ["Against 15 barriers of small molecules on Ru, Rh, Ir and NiAl, derived from measurements (three are those of functionals that match molecular beams, one of them RPBE), the mean absolute error was 0.41 eV (46% of the mean size) in rev-vdW-DF2, 0.50 (55%) in r²SCAN+rVV10, 0.35 (39%) in optB88-vdW and 0.16 (18%) in RPBE. On average rev-vdW-DF2 put the 7 from the gas 0.56 eV (77%) too low, the 5 splittings on the surface 0.29 eV (31%) too low and the 3 recombinations 0.28 eV (22%) too high. In rev-vdW-DF2, 29 differences between them of over 0.2 eV (0.87 on average) were 58% off, and 86% had the right sign. So rev-vdW-DF2 missed our pass mark (0.2 eV and 25%, with differences under 50% off and 85% right in sign). RPBE met it. Trends between faces are barely tested. No measured case had a halogen, a precursor or a large ligand, or was on Mo or a silicide.", "A random 162 steps were searched again on PET-MAD alone, about three times as hard and from another seed. In rev-vdW-DF2 its top was over 0.1 eV lower (about 14% of a typical barrier) in 24, and that much higher in 11. Only 10 of the lower ones were converged saddles that lead to the products, and those were at most 0.5 eV lower.", "As a test of the program alone, VASP made r²SCAN+rVV10 single points on the same structures for 1099 steps of smaller fragments without spin. Its barriers differed from our DFT code's by a mean 0.004 eV (0.6% of their mean size), and by at most 0.03."], "outcome": "The top is a saddle that was converged on DFT's forces, with a negative curvature along its mode. DFT relaxations from its two sides gave the structures before and after it. Those could stop at 0.05 eV/Å, so either may be a shelf and no true minimum.", "top_above_the_reactants_eV": {"rev-vdW-DF2": 1.28, "r²SCAN+rVV10": 1.33, "optB88-vdW": 1.34, "RPBE": 1.48, "range": "0.20 eV, 15% of their mean size (0.06 eV without RPBE)"}, "reaction_energy_eV": {"rev-vdW-DF2": 0.53, "r²SCAN+rVV10": 0.55, "optB88-vdW": 0.56, "RPBE": 0.93, "range": "0.40 eV, 62% of their mean size (0.03 eV without RPBE)", "signs": "agree"}, "rates": {"about": "By transition-state theory, at kT/h over the highest in free energy of the top and the two sides, with no tunnelling, diffusion or count of equivalent paths. Where two fragments meet, a constant is per site, and is to be multiplied by both coverages. The adsorbate's atoms vibrate harmonically on a rigid slab, with imaginary modes and those under 50 cm⁻¹ raised to that, which understates the entropy of what is loosely bound.", "°C": [200, 300, 400], "forward": {"rev-vdW-DF2_zero_point_change_to_the_top_eV": -0.18, "rev-vdW-DF2_prefactor_over_the_top_at_300_°C_per_s": "2.1e+12", "log10_rate_constant_per_s": {"rev-vdW-DF2": [0.5, 2.6, 4.1], "r²SCAN+rVV10": [-0.1, 2.1, 3.7], "optB88-vdW": [-0.2, 2.0, 3.6], "RPBE": [-1.6, 0.9, 2.7], "range": [2.1, 1.7, 1.4], "range_without_RPBE": [0.7, 0.6, 0.5]}}, "backward": {"rev-vdW-DF2_zero_point_change_to_the_top_eV": -0.02, "rev-vdW-DF2_prefactor_over_the_top_at_300_°C_per_s": "6.7e+13", "log10_rate_constant_per_s": {"rev-vdW-DF2": [6.0, 7.5, 8.5], "r²SCAN+rVV10": [5.6, 7.2, 8.2], "optB88-vdW": [5.6, 7.1, 8.2], "RPBE": [8.1, 9.2, 10.0], "range": [2.5, 2.1, 1.8], "range_without_RPBE": [0.4, 0.4, 0.3]}}}, "in_rev-vdW-DF2": {"apart": {"C2H5*": "C to 1 Al", "C2H4*": "C to 1 Al (×2)", "H*": "H to 2 Al and 1 Ti"}, "along_the_path": {"before": {"eV_against_the_top_on_the_structures_mesh": -1.3, "parting_C4–H5_Å": 1.1, "bonded": "C to 1 Al"}, "top": {"eV_against_the_top_on_the_structures_mesh": 0.0, "parting_C4–H5_Å": 1.63, "bonded": "C to 1 Al (×2); H to 1 Al and 1 Ti"}, "after": {"eV_against_the_top_on_the_structures_mesh": -0.5, "parting_C4–H5_Å": 2.91, "bonded": "H to 2 Al and 1 Ti"}}, "at_the_top": {"bonds_to_the_slab_Å": {"C1–Al(s)": [2.17], "C4–Al(s)": [2.51], "H5–Al(s)": [1.95], "H5–Ti(s)": [2.01]}, "own_bonds_Å": {"C1–H2": 1.09, "C1–H3": 1.09, "C1–C4": 1.41, "C4–H6": 1.09, "C4–H7": 1.09}, "bader_charge_e": -0.8, "bader_charges_e": {"C1": -0.43, "H2": 0.03, "H3": 0.03, "C4": -0.08, "H5": -0.46, "H6": 0.05, "H7": 0.04}, "work_function_eV": {"clean": 4.3, "with_it": 4.05}, "d_band_centre_of_the_bonded_atoms_when_clean_eV": 1.23, "largest_move_of_a_slab_atom_Å": 0.21, "wavenumbers_cm-1": "811i 85 103 125 276 344 382 681 794 809 917 994 1109 1193 1255 1397 1460 3012 3030 3099 3120", "structure_Å": "C1 0.00 0.00 2.36; H2 -1.02 0.28 2.64; H3 0.78 0.70 2.68; C4 0.32 -1.37 2.21; H5 0.57 -1.71 0.63; H6 1.33 -1.73 2.41; H7 -0.47 -2.12 2.29; Al(s) -0.06 0.07 0.19; Ti(s) 1.23 -2.14 -1.22"}}, "run_times": ["a search for a fragment's poses with the learned potential PET-MAD (91 atoms): 282 s on 16 vCPUs (Intel Xeon).", "a search for a step's saddles with the learned potential PET-MAD (91 atoms): 977 s on 16 vCPUs (Intel Xeon).", "rev-vdW-DF2 search for a saddle and its ends in our DFT code, with the learned potential PET-MAD choosing the steps, 2 runs (91 atoms): 462 to 619 s each on 16 vCPUs (AMD EPYC, Intel Xeon).", "rev-vdW-DF2 relaxation of a slab in our DFT code (84 atoms): 22 s on 16 vCPUs (AMD EPYC).", "rev-vdW-DF2 single point on a slab in our DFT code, with a search for lower electronic states, 3 runs (84 to 91 atoms): 16 to 228 s each on 16 vCPUs (AMD EPYC).", "r²SCAN+rVV10 single point on a slab in our DFT code, with a search for lower electronic states, 2 runs (84 to 91 atoms): 87 to 196 s each on 16 vCPUs (AMD EPYC, Intel Xeon).", "optB88-vdW single point on a slab in our DFT code, with a search for lower electronic states, 2 runs (84 to 91 atoms): 23 to 91 s each on 16 vCPUs (AMD EPYC, Intel Xeon).", "RPBE single point on a slab in our DFT code, with a search for lower electronic states, 2 runs (84 to 91 atoms): 21 to 80 s each on 16 vCPUs (AMD EPYC, Intel Xeon).", "searches for saddles and their ends with a learned potential, and not DFT (91 atoms): 22 s on one shared H100.", "rev-vdW-DF2 force constants of an adsorbate by finite differences in our DFT code, 2 runs (91 atoms): 334 to 557 s each on 16 vCPUs (AMD EPYC)."]}